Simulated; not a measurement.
{"formula": "HfRuRhGa", "space_group": "F-43m", "property": "Mössbauer parameters", "of": {"nucleus": "99Ru"}, "method": {"name": "r²SCAN", "program": "dft", "known_error": "In our tests its isomer shifts missed 11 measured ones by 0.06 mm/s on average, of a range of 1.9."}, "notes": ["The parameters are for atoms at rest. Velocities are for the γ ray of 89.4 keV.", "The isomer shift is against Ru metal, from the density at the nucleus by a straight line that is fitted to the measured shifts of 11 sites. Four of those are complex ions, which we calculated in salts of our own choice.", "The values leave out spin–orbit coupling."], "structure": {"cell": {"a": 6.233}, "sites": [["Hf", "4a", 0, 0, 0], ["Ru", "4c", 0.25, 0.25, 0.25], ["Rh", "4d", 0.75, 0.75, 0.75], ["Ga", "4b", 0.5, 0.5, 0.5]], "relaxed_in": "r²SCAN", "starting_structure": "a calculated one from the Open Quantum Materials Database"}, "values": {"sites": {"Ru": {"isomer_shift_mm_per_s": -0.5, "quadrupole_coupling_mm_per_s": 0}}}, "ground_state": {"method": "r²SCAN", "program": "dft", "energy_above_hull_meV_per_atom": 0, "magnetic_order": "none"}, "notes_on_the_results": {"notes": ["By Löwdin's projections, Ru's d orbitals hold 7.52 electrons. These counts move charge from anions to cations, so they compare only between sites with like neighbours, and to about 0.03 electron."]}, "run_times": {"this_property": ["r²SCAN single point with electric field gradients, 2 runs (4 atoms): 21 s (19×19×19 k-mesh) and 39 s (25×25×25 k-mesh) on 4 vCPUs (AMD EPYC).", "r²SCAN single point (4 atoms, 15×15×15 k-mesh): 14 s on 4 vCPUs (AMD EPYC).", "Together these used 4.9 vCPU-minutes."]}}